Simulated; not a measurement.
{"film": "Ni2Si", "face": "δ-Ni₂Si(100)", "precursor": "Ni(dmap)2", "co_reactants": ["Si3H8"], "abbreviations": {"Hdmap": "1-dimethylamino-2-propanol, C5H13NO", "dmap": "1-dimethylamino-2-propoxide, C5H12NO"}, "about": "A calculated cycle of thermal atomic layer deposition (ALD), in growth on one face of the film itself, so it says nothing of nucleation on another material. Its values are calculated, and use a measurement only where they say so. The precursor and the process may never have been tried, and volatility wasn't calculated. * marks an adsorbed species, (g) a gas and (s) a solid. Formulas show which atoms are joined, and no multiple bonds.", "caveat": "In rev-vdW-DF2's tests of this slab with Cl, CO and an adatom, a finer k-mesh than the energies' moved an energy of adsorption by up to 0.007 eV (0.5%), a wider cell (where the site was the same) by 0.009 eV (0.7%), and more held layers by 0.07 eV (5.0%), where the percentages are of those energies' mean size. The film is taken to be this form of the crystal, though it may grow in another, or be amorphous.", "series": ["Thermal ALD on δ-Ni₂Si(100) with Si3H8, in which the metal's precursor changes", "Thermal ALD on δ-Ni₂Si(100) from Ni(dmap)2, in which the co-reactant changes", "Thermal ALD from Ni(dmap)2 and Si3H8, in which the film or its face changes"], "conditions": "Ni(dmap)2 at 10 Pa for 2 s, then Si3H8 at 100 Pa for 10 s, each followed by 5 s in vacuum.", "method": {"slab": "The slab was cut from the crystal at rev-vdW-DF2's lattice (a = 5.016, b = 3.715, c = 7.040 Å), and is 6.9 Å thick, with its lowest 44% of atoms held and Ni outermost. In rev-vdW-DF2 it had the lowest surface energy, by only 1 to 3%, of 57 endings of 9 low-index faces that aren't polar, each in its smallest cell, at chemical potentials midway between those of the film's equilibria with its two neighbouring solids.", "dft": "Plane-wave PAW DFT in our DFT code. Each adsorbed fragment and each step was calculated alone on a slab about 11 to 14 Å wide. Learned potentials proposed poses and paths, and rev-vdW-DF2 gave the structures and the adsorbates' harmonic vibrations. r²SCAN+rVV10, optB88-vdW and RPBE are single points on those. optB88-vdW is close kin to rev-vdW-DF2, so their agreement shows little. RPBE has no dispersion, and can leave a molecule unbound on those structures, which acts as a false barrier to its landing, so its kinetics means little for bulky precursors.", "network": "The steps were listed by rule: the loss of each ligand, the scissions of small fragments, chosen transfers of H and of ligands, and the ways to volatile products. A step outside that list may be faster. A metal complex or silane that any of our cycles doses is taken only in the pose in which it lands, even where a step makes it on the face. Some have a form that is lower by 0.2 to about 2 eV, so such a step can be far too slow. A larger ligand breaks down only by the one or two routes that a rough search with the learned potential PET-MAD found easiest, and takes H in one order. That choice matters: for one Ru precursor, adding other cycles' carbon fragments cut the growth 7 to 600 times, and the precursor's own deposition thousands of times.", "rates": "Harmonic transition-state theory, on the adsorbates' own modes less a saddle's lowest, with those under 50 cm⁻¹ raised to that, and ideal gases with their full entropy. There's no tunnelling, and equivalent paths count once. Diffusion and a molecule's landing in its adsorbed state are assumed to have no barrier. An atom joins or leaves a solid, with no barrier, as a bare adatom. On a flat face a lone one usually lies well above the solid, so the last ligand may leave more easily at a real step or island. A metal atom can also do so with one of the face's O, as at a kink, and in a further run with one halogen. Either can give etching, which may or may not be real. Where DFT's layers of a compound film's own elements, or of Al or Zn, gather into islands, atoms also pass straight between those and the solids, which can speed etching as well as growth, though a step's values are a lone adatom's. Other atoms first have to leave theirs.", "simulation": "Our own mean-field rate equations, with 15 sites a nm² and nothing fitted to measurements, ran from the clean face for up to 100 cycles. Residues can go on building up for thousands, so even a growth that isn't marked as still changing may later fall, or stop. By-products never return, one with a metal, Si or B but no C or H leaves no faster than its vapour pressure in that functional allows (where it isn't also a reactant, and the calculated solids and 100 Pa of O2 can make it up; RPBE's is often many powers of ten above the others', and can give false etching), and the face keeps its structure. In a cycle, residues stay on top and block the face, and a solid that their chemical potentials favour is only noted. The precursor was also run by itself, on the steps that all its cycles on this face share, and once more with its metal's carbides, nitrides, oxides and phosphides free to grow and one atomic layer of the film within reach. Any carbon of its own can also become graphite, with no barrier, in a third such run, and in no other. In those three its own O, and its N except on a nitride, are crowded as its other fragments are. No other solid has a surface of its own, so the model can miss the growth of an oxide that ends a real window. The cycles ended sooner only where they repeated exactly, or were very slow to integrate. Any others are marked as still changing if their deposit varied by over 5% plus 0.005 atoms a nm² in the last 30, unless they swing. A swing's mean can depend on the time steps. The metal and each calculated compound of the film's two elements can grow, with no barrier to nucleation or to mixing, though a bare metal atom reaches a compound only through its pure solid, and one atomic layer of the earlier film can react in each cycle, or in the whole of a reactant's run by itself. Many windows rest on that depth. Si or B that nothing takes up stays adsorbed, so its dose limits itself by assumption. Bare foreign adatoms that are under 1e-20 a site name no solid, unless the face also holds islands of them, or bare carbon chains.", "crowding": "A fragment's binding weakens as in DFT's layers of it, or of one with the same two or more atoms other than H, and steeply beyond the densest, which a small cell can make too sharp for a large ligand. Any other, and NH3, is raised by the layer's spreading pressure times its van der Waals footprint, and if it's volatile by at most its binding. Any attraction in DFT's layers is left out, unless single atoms gather into islands. A gas with a calculated vapour pressure counts as volatile above 1e-4 Pa, a sharp switch that can itself start or stop the growth. Only this cycle's own layers lend their curves, so another cycle on this face may crowd the same fragment differently. A molecule that may lie on top of the layer takes almost no room, so one that evaporates slowly can pile up past a layer. A metal complex's saddle is raised as its reactants are, and any other by the mean of its two sides. There are no hydrogen bonds between unlike species, so NH3 and H2O are hindered too much. In 5678 of our rev-vdW-DF2 calculations of a fragment or a saddle in a layer of another, made after this rule was chosen, the mean rise was 0.52 eV, and 0.80 eV by this rule, whose mean error was 0.50 eV (77% of the rises' mean size). 40% of those layers were of O, CO, Cl or F, and 75% on pure metals. A full layer can jam, since a step's products need their whole size in it, which can give a false lack of growth. Growth can be very sensitive to those sizes: making one residue 7% smaller cut one cycle's a hundredfold, and giving fragments that differ only in H their own sizes, in place of one, moved some onsets by over 200 K, in several functionals alike. The model also assumes that H crowds only H, that bare metal atoms crowd only each other, that a co-reactant's own O, N, halogen, Si, B, Al or Zn species crowd only each other (but for O beside a halide or oxide precursor), and that all the rest crowd each other. In DFT's layers those groups do crowd each other. The assumption stands in for a real layer's defects and for reactions on top of it, so the groups' amounts can add up to more than a real face holds. One further run has a single group. Where a layer was calculated in two cells, and its lone fragment binds more strongly in the wider one than in the narrower, that gain is left out, as is any smaller repulsion."}, "checks_against_measurements": ["This model missed our pass mark against published processes (70% of each outcome right, and temperatures within 50 K, better than guessing their median and 75% in order). So did an earlier version, whose cases guided its changes. It ran at its own doses, on flat faces, and is fitted to no case, but wasn't built blind to any. Growth counted, self-limited or not, at any temperature that the paper tried, unless one foreign solid stayed favoured. The figures are rev-vdW-DF2's. Its new cases are too few for a pass. Of 6 processes that grew the metal, it grew it in 3, but all of those are just old cases with one more dose. In 6 that grew an oxide or a nitride, it grew no metal, but nothing else either. For 7 precursors, its temperatures of decomposition were a mean 219 K from the published ones (42% of the absolute temperature; +162 K with its sign), or 120 K (23%; +40 K) if their carbon can become graphite, against 85 K for guessing their median. Many of the published ones are only upper bounds, and one is disputed. On the old cases, which are no test of the changes, it grew the metal in 19 of the 24 that did (RPBE in 4, and rev-vdW-DF2 in 2 if every adsorbate crowds every other), and wrongly in 3 of the 11 that didn't. It was off by 78 K (16%; +58 K) in 18 lowest reported temperatures of growth, against 47 K for guessing, and by 267 K (50%; +255 K) in 8 of decomposition, or 126 K (24%; +37 K) with graphite, against 86 K. Temperatures outside 50 to 650 °C count as those ends, and without graphite 9 of the 15 precursors didn't decompose below 650 °C. Most of the processes that grew the metal burn the ligands of Ru, Rh or Ir, and none confirms the model's growth from a chloride, or of a silicide or an aluminide.", "Against the tabulated enthalpies of 26 whole reactions of 12 precursors (halides, carbonyls and RuO₄), for each molecule of precursor, the mean absolute error was 1.57 eV (47% of the mean size) in rev-vdW-DF2, 1.59 (47%) in r²SCAN+rVV10, 1.94 (57%) in optB88-vdW and 1.76 (52%) in RPBE. Every one was too far uphill in every method, so the methods' spread doesn't show this error. VASP repeated three of them in all but RPBE, and was a further 0.05 to 0.36 eV uphill (2% to 13% of the error). In rev-vdW-DF2, 93 differences between them of over 0.3 eV (5.1 on average) were 15% off, and 95% had the right sign. So rev-vdW-DF2 missed our pass mark (0.5 eV and 15%). For 3 that burn two precursors' ligands, the mean absolute error was 5.53 eV (8.9% of the mean size) in rev-vdW-DF2, 4.46 (7.1%) in r²SCAN+rVV10, 5.67 (9.1%) in optB88-vdW and 4.88 (7.8%) in RPBE. So rev-vdW-DF2 missed our pass mark (the same).", "Against 15 barriers of small molecules on Ru, Rh, Ir and NiAl, derived from measurements (three are those of functionals that match molecular beams, one of them RPBE), the mean absolute error was 0.41 eV (46% of the mean size) in rev-vdW-DF2, 0.50 (55%) in r²SCAN+rVV10, 0.35 (39%) in optB88-vdW and 0.16 (18%) in RPBE. On average rev-vdW-DF2 put the 7 from the gas 0.56 eV (77%) too low, the 5 splittings on the surface 0.29 eV (31%) too low and the 3 recombinations 0.28 eV (22%) too high. In rev-vdW-DF2, 29 differences between them of over 0.2 eV (0.87 on average) were 58% off, and 86% had the right sign. So rev-vdW-DF2 missed our pass mark (0.2 eV and 25%, with differences under 50% off and 85% right in sign). RPBE met it. Trends between faces are barely tested. No measured case had a halogen, a precursor or a large ligand, or was on Mo or a silicide.", "Against 9 binding energies of H, O and small molecules on Ru, Rh and Ir, derived from measurements, the mean absolute error was 0.33 eV (29% of the mean size) in rev-vdW-DF2, 0.49 (43%) in r²SCAN+rVV10, 0.33 (29%) in optB88-vdW and 0.29 (25%) in RPBE. In rev-vdW-DF2, all of them were too strong. RPBE's error is mostly that of NH₃ and two alkanes, which it binds too weakly or not at all. In rev-vdW-DF2, 7 differences between them of over 0.2 eV (0.61 on average) were 25% off, and 100% had the right sign. So rev-vdW-DF2 missed our pass mark (0.2 eV and 25%, with differences under 50% off and 85% right in sign). Trends between faces are barely tested. No measured case had a halogen, a precursor or a large ligand, or was on Mo or a compound."], "this_network": {"fragments": 113, "steps": {"with a saddle": 161, "with no saddle on their lowest proposed path": 3, "with an estimated top": 3}, "layers": 21}, "how_steps_are_given": "Each functional's list is the reaction energy and the barrier (electronic, in eV), and log10 of the rate constant per second at 200, 300 and 400 °C. All are for the bare face, and count from reactants that lie apart, so crowding changes them. A rate is the constant times each reactant's coverage, and a landing's is for one site at its dose's pressure. The bonds and the prefactor are rev-vdW-DF2's, and the prefactor goes with the electronic barrier at 300 °C. The lists of fastest steps rank only scissions, chosen transfers and desorption, and not additions or most other reverse steps, which may be faster.", "cycle": {"simulation": "rev-vdW-DF2's at 400 °C", "outcome": "self-limited growth, off the film's composition, with solid C favoured", "its last cycle's balance for each Ni atom, to two figures, without traces but with side reactions, which an endless supply of gas can make huge": "Ni(dmap)2(g) + 0.67 Si3H8(g) → NiSi2(s) + 1.6 CH3N(CH3)CH2C(CH3)O(g) + 0.52 C2H2(g) + 0.36 HCN(g) + 0.36 CO(g) + 4.9 H2(g)", "route": "One closed route along that cycle's net flows, for one unit of NiSi2. Others run beside it, so its net reaction needn't be the balance.", "net": {"reaction": "Ni(dmap)2(g) + 2/3 Si3H8(g) → NiSi2(s) + 2 CH3N(CH3)CH2C(CH3)O(g) + 11/3 H2(g)", "electronic energy, and free energy at 200, 300 and 400 °C with each gas at 1 bar, in eV": {"rev-vdW-DF2": [-0.52, -3.72, -4.3, -4.88], "r²SCAN+rVV10": [-0.16, -3.37, -3.95, -4.53], "optB88-vdW": [-0.12, -3.33, -3.9, -4.48], "RPBE": [-0.92, -4.13, -4.71, -5.29]}, "agreement": "The functionals agree on the sign at 300 °C, where they differ by up to 0.81 eV, or 19% of its mean size.", "by_other_methods": {"about": "Enthalpy at 298 K, partly from measurement. The gases and the solid's free atoms are in each method, in Gaussians, with rev-vdW-DF2's vibrations. The atoms condense by their elements' measured enthalpies of sublimation (CRC Handbook, 2000), and a compound forms from its elements in rev-vdW-DF2. It has no spin–orbit coupling, whose lowering of a heavy atom would put deposition further downhill. No rate or simulation uses it. Against the tabulated enthalpies of 12 reductions of gaseous halides and oxides by H₂, the mean absolute error was 0.46 eV (20% of the mean size) in ωB97M-V, 0.55 (23%) in ωB97M(2) and 0.35 (15%) in CCSD(T). So ωB97M-V missed our pass mark (0.5 eV and 15%). On the 26 reactions by which the slabs' methods were checked, the mean absolute error was 0.72 eV (21% of the mean size) in ωB97M-V, 0.85 (25%) in ωB97M(2) and 0.32 (9.4%) in CCSD(T). On the 3 that burn ligands, the mean absolute error was 1.68 eV (2.7% of the mean size) in ωB97M-V, 1.68 (2.7%) in ωB97M(2) and 0.32 (2.1%) in CCSD(T) (on the 1 that gave a value). No scored case had Rh or Ir. The double hybrid ωB97M(2) can break down on Ni and Co complexes: it gives 4.0 eV for Ni(CO)4 → Ni + 4 CO, over twice CCSD(T)'s 1.9. No scored case had Co.", "enthalpy_at_25_°C_eV": {"CCSD(T)": -0.33, "ωB97M-V": -0.9, "ωB97M(2)": -0.01}}}, "doses": [{"dose": "Ni(dmap)2", "sum": "Ni(dmap)2(g) + 2 Si* → NiSi2(s) + 2 CH3N(CH3)CH2C(CH3)O(g) + H2(g)", "steps": [{"step": "Ni(dmap)2(g) → Ni(dmap)2*", "rev-vdW-DF2": [-2.64, 0.0, 3.7, 3.7, 3.6], "r²SCAN+rVV10": [-3.05, 0.0, 3.7, 3.7, 3.6], "optB88-vdW": [-2.81, 0.0, 3.7, 3.7, 3.6], "RPBE": [-0.37, 0.0, 1.3, 0.8, 0.5]}, {"step": "Ni(dmap)2* → Ni(dmap)* + dmap*", "note": "Its top is the highest of several saddles.", "rev-vdW-DF2": [-1.8, 0.43, 9.4, 10.1, 10.6], "r²SCAN+rVV10": [-1.67, 0.63, 7.2, 8.3, 9.1], "optB88-vdW": [-1.76, 0.52, 8.4, 9.3, 10.0], "RPBE": [-1.87, 0.52, 8.4, 9.3, 10.0], "bonds_at_the_saddle": "Ni–O 3.12 Å", "log10_prefactor": 13.9}, {"step": "Ni(dmap)* → Ni(CH3N(CH3)CH2C(CH3)O)* + H*", "rev-vdW-DF2": [0.35, 0.81, 6.6, 7.9, 8.8], "r²SCAN+rVV10": [0.28, 0.79, 6.8, 8.1, 8.9], "optB88-vdW": [0.5, 0.89, 5.8, 7.2, 8.2], "RPBE": [0.46, 0.84, 6.3, 7.6, 8.6], "bonds_at_the_saddle": "C–H 1.93 Å", "log10_prefactor": 15.0}, {"step": "Ni(CH3N(CH3)CH2C(CH3)O)* → Ni* + CH3N(CH3)CH2C(CH3)O*", "note": "Its lowest proposed path had no saddle. Any further barrier is the height of a pose on that path over the lowest one.", "rev-vdW-DF2": [0.07, 0.4, 8.3, 9.1, 9.6], "r²SCAN+rVV10": [0.12, 0.49, 7.3, 8.2, 8.9], "optB88-vdW": [0.05, 0.35, 8.8, 9.5, 9.9], "RPBE": [0.02, 0.27, 9.7, 10.2, 10.5], "log10_prefactor": 12.6}, {"step": "dmap* → CH3N(CH3)CH2C(CH3)O* + H*", "rev-vdW-DF2": [0.53, 1.1, 2.9, 4.7, 6.0], "r²SCAN+rVV10": [0.53, 1.14, 2.5, 4.4, 5.8], "optB88-vdW": [0.61, 1.17, 2.2, 4.1, 5.5], "RPBE": [0.43, 1.19, 2.0, 4.0, 5.4], "bonds_at_the_saddle": "C–H 1.65 Å", "log10_prefactor": 14.4}, {"step": "CH3N(CH3)CH2C(CH3)O* → CH3N(CH3)CH2C(CH3)O(g)", "times": "2", "rev-vdW-DF2": [2.02, 2.02, -0.7, 2.9, 5.3], "r²SCAN+rVV10": [2.35, 2.35, -4.2, 0.0, 2.9], "optB88-vdW": [2.06, 2.06, -1.1, 2.5, 5.0], "RPBE": [0.53, 0.53, 13.0, 13.1, 13.1], "log10_prefactor": 20.6}, {"step": "2 H* → H2*", "rev-vdW-DF2": [-0.04, 0.4, 9.3, 10.1, 10.7], "r²SCAN+rVV10": [-0.05, 0.37, 9.7, 10.4, 10.9], "optB88-vdW": [-0.09, 0.4, 9.4, 10.2, 10.7], "RPBE": [-0.01, 0.47, 8.7, 9.6, 10.2], "bonds_at_the_saddle": "H–H 1.59 Å", "log10_prefactor": 13.7}, {"step": "H2* → H2(g)", "rev-vdW-DF2": [0.58, 0.58, 9.0, 9.9, 10.6], "r²SCAN+rVV10": [0.73, 0.73, 7.4, 8.6, 9.5], "optB88-vdW": [0.52, 0.52, 9.7, 10.5, 11.1], "RPBE": [0.37, 0.37, 11.2, 11.7, 12.1], "log10_prefactor": 15.0}, {"step": "Ni* → Ni(s)", "reaction_energy_eV": {"rev-vdW-DF2": -0.06, "r²SCAN+rVV10": -0.2, "optB88-vdW": -0.02, "RPBE": 0.08}}, {"step": "1/2 Ni(s) + Si* → 1/2 NiSi2(s)", "times": "2", "reaction_energy_eV": {"rev-vdW-DF2": -0.05, "r²SCAN+rVV10": -0.16, "optB88-vdW": -0.03, "RPBE": 0.04}}]}, {"dose": "Si3H8", "sum": "2/3 Si3H8(g) → 8/3 H2(g) + 2 Si*", "steps": [{"step": "Si3H8(g) → Si3H8*", "times": "2/3", "rev-vdW-DF2": [-3.5, 0.0, 4.9, 4.9, 4.8], "r²SCAN+rVV10": [-3.94, 0.0, 4.9, 4.9, 4.8], "optB88-vdW": [-3.22, 0.0, 4.9, 4.9, 4.8], "RPBE": [-2.22, 0.0, 4.9, 4.9, 4.8]}, {"step": "Si3H8* → SiH3SiH2SiH2* + H*, with no saddle by assumption", "times": "2/3", "note": "Many starts of Si3H8* fell apart as they relaxed on the learned potential PET-MAD, so the simulation lets it split and rejoin with no saddle, beside any path that has one. DFT didn't test that.", "reaction_energy_eV": {"rev-vdW-DF2": -0.68, "r²SCAN+rVV10": -0.74, "optB88-vdW": -0.48, "RPBE": -0.65}}, {"step": "SiH3SiH2SiH2* → SiH2SiH2* + SiH3*", "times": "2/3", "rev-vdW-DF2": [-0.64, 0.18, 10.9, 11.2, 11.4], "r²SCAN+rVV10": [-0.84, 0.11, 11.6, 11.8, 11.9], "optB88-vdW": [-0.59, 0.23, 10.3, 10.7, 11.0], "RPBE": [-0.49, 0.28, 9.8, 10.3, 10.6], "bonds_at_the_saddle": "Si–Si 3.46 Å", "log10_prefactor": 12.7}, {"step": "SiH2SiH2* → 2 SiH2*", "times": "2/3", "rev-vdW-DF2": [0.06, 0.53, 7.5, 8.4, 9.1], "r²SCAN+rVV10": [-0.06, 0.48, 7.9, 8.8, 9.4], "optB88-vdW": [0.18, 0.58, 7.0, 8.0, 8.8], "RPBE": [0.16, 0.58, 7.0, 8.0, 8.8], "bonds_at_the_saddle": "Si–Si 2.90 Å", "log10_prefactor": 13.1}, {"step": "SiH3* → SiH2* + H*", "times": "2/3", "rev-vdW-DF2": [0.37, 0.37, 9.9, 10.5, 11.0], "r²SCAN+rVV10": [0.43, 0.43, 9.4, 10.1, 10.7], "optB88-vdW": [0.39, 0.41, 9.6, 10.3, 10.8], "RPBE": [0.35, 0.37, 9.9, 10.5, 11.0], "bonds_at_the_saddle": "Si–H 2.37 Å", "log10_prefactor": 13.8}, {"step": "SiH2* → SiH* + H*", "times": "2", "rev-vdW-DF2": [0.03, 0.34, 10.3, 10.8, 11.2], "r²SCAN+rVV10": [0.02, 0.41, 9.5, 10.2, 10.7], "optB88-vdW": [0.06, 0.37, 9.9, 10.5, 10.9], "RPBE": [-0.06, 0.3, 10.6, 11.1, 11.5], "bonds_at_the_saddle": "Si–H 2.30 Å", "log10_prefactor": 13.8}, {"step": "SiH* → Si* + H*", "times": "2", "rev-vdW-DF2": [-0.02, 0.22, 11.4, 11.7, 12.0], "r²SCAN+rVV10": [0.17, 0.29, 10.7, 11.1, 11.5], "optB88-vdW": [0.01, 0.29, 10.7, 11.2, 11.5], "RPBE": [-0.05, 0.37, 9.9, 10.5, 10.9], "bonds_at_the_saddle": "Si–H 1.91 Å", "log10_prefactor": 13.7}, {"step": "2 H* → H2*", "times": "8/3", "values": "as above"}, {"step": "H2* → H2(g)", "times": "8/3", "values": "as above"}]}]}, "competing_reactions": {"fastest_steps_of_each_reactant_and_ligand": {"Ni(dmap)2*": [{"step": "Ni(dmap)2* → Ni(dmap)* + dmap*", "values": "as above"}, {"step": "Ni(dmap)2* → Ni(CH3N(CH3)CH2C(CH3)O)(dmap)* + H*", "rev-vdW-DF2": [-0.62, 1.15, 2.6, 4.5, 5.8], "r²SCAN+rVV10": [-0.58, 1.13, 2.8, 4.6, 5.9], "optB88-vdW": [-0.43, 1.28, 1.3, 3.4, 4.8], "RPBE": [-0.24, 1.28, 1.3, 3.3, 4.8], "bonds_at_the_saddle": "C–H 1.63 Å", "log10_prefactor": 14.6}, {"step": "Ni(dmap)2* → Ni(CH3N(CH2)CH2CH(CH3)O)(dmap)* + H*", "rev-vdW-DF2": [-0.54, 1.11, 2.4, 4.2, 5.5], "r²SCAN+rVV10": [-0.54, 1.2, 1.4, 3.4, 4.8], "optB88-vdW": [-0.28, 1.19, 1.6, 3.5, 4.9], "RPBE": [0.04, 1.22, 1.2, 3.3, 4.7], "bonds_at_the_saddle": "C–H 1.58 Å", "log10_prefactor": 14.0}, {"step": "Ni(dmap)2* → Ni(dmap)2(g)", "rev-vdW-DF2": [2.64, 2.64, -8.8, -4.0, -0.7], "r²SCAN+rVV10": [3.05, 3.05, -13.1, -7.6, -3.7], "optB88-vdW": [2.81, 2.81, -10.5, -5.5, -1.9], "RPBE": [0.37, 0.37, 13.0, 13.1, 13.1], "log10_prefactor": 19.2}], "Si3H8*": [{"step": "Si3H8* → SiH3SiH2* + SiH3*", "note": "Its lowest proposed path had no saddle. Any further barrier is the height of a pose on that path over the lowest one.", "rev-vdW-DF2": [-1.29, 0.0, 13.0, 13.1, 13.1], "r²SCAN+rVV10": [-1.56, 0.0, 13.0, 13.1, 13.1], "optB88-vdW": [-1.07, 0.0, 13.0, 13.1, 13.1], "RPBE": [-1.13, 0.0, 13.0, 13.1, 13.1], "log10_prefactor": 13.1}, {"step": "Si3H8* → SiH3SiH2SiH2* + H*", "rev-vdW-DF2": [-0.68, 0.02, 13.0, 13.1, 13.1], "r²SCAN+rVV10": [-0.74, 0.02, 13.0, 13.1, 13.1], "optB88-vdW": [-0.48, 0.03, 12.9, 13.0, 13.0], "RPBE": [-0.65, 0.03, 13.0, 13.0, 13.0], "bonds_at_the_saddle": "Si–H 2.10 Å", "log10_prefactor": 13.3}, {"step": "Si3H8* → SiH3SiHSiH3* + H*", "rev-vdW-DF2": [-0.78, 0.49, 8.8, 9.7, 10.3], "r²SCAN+rVV10": [-0.99, 0.52, 8.5, 9.4, 10.1], "optB88-vdW": [-0.46, 0.48, 8.9, 9.8, 10.4], "RPBE": [-0.66, 0.29, 10.9, 11.4, 11.8], "bonds_at_the_saddle": "Si–H 2.59 Å", "log10_prefactor": 14.0}, {"step": "Si3H8* → Si3H8(g)", "rev-vdW-DF2": [3.5, 3.5, -18.2, -11.7, -7.2], "r²SCAN+rVV10": [3.94, 3.94, -22.9, -15.6, -10.5], "optB88-vdW": [3.22, 3.22, -15.2, -9.2, -5.1], "RPBE": [2.22, 2.22, -4.6, -0.5, 2.4], "log10_prefactor": 19.0}], "dmap*": [{"step": "dmap* → CH3N(CH2)CH2CH(CH3)O* + H*", "rev-vdW-DF2": [0.41, 1.04, 3.4, 5.1, 6.2], "r²SCAN+rVV10": [0.38, 1.0, 3.7, 5.3, 6.5], "optB88-vdW": [0.51, 1.12, 2.5, 4.3, 5.6], "RPBE": [0.53, 1.17, 1.9, 3.9, 5.2], "bonds_at_the_saddle": "C–H 1.73 Å", "log10_prefactor": 14.2}, {"step": "dmap* → CH3N(CH3)CH2C(CH3)O* + H*", "values": "as above"}]}, "the_precursor_alone": {"about": "One dose and purge of the precursor on the clean face at 400 °C, in rev-vdW-DF2's simulation.", "gases_given_off_less_taken_up_per_nm2": {"H2(g)": 21, "CH3N(CH3)CH2C(CH3)O(g)": 8.1, "Ni(dmap)2(g)": -6.2, "HCN(g)": 4.2, "CO(g)": 1.9, "CH4(g)": 0.66, "C2H2(g)": 0.27}, "left_on_each_nm2": {"CHCHC*": 4.5, "Ni*": 2.5, "O*": 2.2, "SiOCH(CH2N(CH3)2)(CH3)*": 0.23}, "one_of_its_routes": "Ni(dmap)2(g) → Ni* + 2 CH3N(CH3)CH2C(CH3)O(g) + H2(g)", "steps": [{"step": "Ni(dmap)2(g) → Ni(dmap)2*", "values": "as above"}, {"step": "Ni(dmap)2* → Ni(dmap)* + dmap*", "values": "as above"}, {"step": "Ni(dmap)* → Ni(CH3N(CH3)CH2C(CH3)O)* + H*", "values": "as above"}, {"step": "Ni(CH3N(CH3)CH2C(CH3)O)* → Ni* + CH3N(CH3)CH2C(CH3)O*", "values": "as above"}, {"step": "dmap* → CH3N(CH3)CH2C(CH3)O* + H*", "values": "as above"}, {"step": "CH3N(CH3)CH2C(CH3)O* → CH3N(CH3)CH2C(CH3)O(g)", "times": "2", "values": "as above"}, {"step": "2 H* → H2*", "values": "as above"}, {"step": "H2* → H2(g)", "values": "as above"}]}, "by_thermodynamics": {"about": "Each reactant's most favourable overall reaction by itself or with the film, whatever its rate, among the calculated solids and this network's gases, by rev-vdW-DF2's free energy at 300 °C.", "Ni(dmap)2": {"reaction": "179/14 Ni2Si(s) + Ni(dmap)2(g) → 6/7 Ni31Si12(s) + 1/2 Si3N4(s) + SiO2(s) + 4 C(s) + 6 CH4(g)", "electronic energy, and free energy at 200, 300 and 400 °C with each gas at 1 bar, in eV": {"rev-vdW-DF2": [-9.28, -13.01, -13.67, -14.32], "r²SCAN+rVV10": [-9.88, -13.6, -14.26, -14.91], "optB88-vdW": [-10.15, -13.87, -14.53, -15.18], "RPBE": [-9.22, -12.95, -13.61, -14.25]}, "agreement": "The functionals agree on the sign at 300 °C, where they differ by up to 0.92 eV, or 7% of its mean size."}, "Si3H8": {"reaction": "3 Ni2Si(s) + Si3H8(g) → 6 NiSi(s) + 4 H2(g)", "electronic energy, and free energy at 200, 300 and 400 °C with each gas at 1 bar, in eV": {"rev-vdW-DF2": [-1.95, -3.32, -3.57, -3.83], "r²SCAN+rVV10": [-1.71, -3.09, -3.33, -3.59], "optB88-vdW": [-1.64, -3.01, -3.25, -3.51], "RPBE": [-1.15, -2.53, -2.77, -3.03]}, "agreement": "The functionals agree on the sign at 300 °C, where they differ by up to 0.80 eV, or 25% of its mean size."}}, "decomposition_in_the_gas": {"method": "Single points in Gaussian bases in our DFT code, on PBE0-D3(BJ) structures, for the single steps that a search with the learned potential OrbMol-v2 found likeliest. Saddles have transition-state theory's rates, and bonds that break without one a ceiling, from rejoining at every collision. The rates are for 10 Pa of the vapour in 100 Pa of N2, and are forward ones alone, so less is lost where the products rejoin. Surfaces, chains and routes of several steps aren't counted, and can be far faster. Against 5 measured rates of silanes' and aluminium alkyls' eliminations at high pressure, the rates were off by a mean factor of 18.1 in ωB97M-V, 19.8 in PBE0-D3(BJ) and 86.0 in r²SCAN-D4. As free-energy barriers, in ωB97M-V, 8 differences between them of over 0.2 eV (0.68 on average) were 29% off, and 100% had the right sign. So ωB97M-V missed our pass mark (tenfold, with differences under 50% off and 85% right in sign). No transition metal's rate was checked, nor the slowing at low pressure. These rates aren't in the simulation.", "Ni(dmap)2": {"fastest_at_400_°C": "Ni(dmap)2 → NiH(dmap) + CH3N(CH3)CH2C(CH3)O", "doubts": ["Some of these results are doubtful; see the notes after them."], "log10 of the calculated channels' forward rate per second at 200, 300 and 400 °C": {"ωB97M-V": [-4.7, -1.4, 0.9], "PBE0-D3(BJ)": [-3.3, -0.3, 1.9], "r²SCAN-D4": [-3.3, 0.2, 2.5], "ωB97M(2)": [-8.7, -3.2, 0.1], "CCSD(T)": [-6.8, -1.6, 0.8]}, "notes_on_the_results": {"doubts": ["The total lacks Ni(dmap)2 → Ni(dmap)(CH3) + CH3N(CH3)CH2CHO, which has no rate but may be faster.", "The fastest channel, Ni(dmap)2 → NiH(dmap) + CH3N(CH3)CH2C(CH3)O, needs a change of spin, so its real rate may be lower by many powers of ten.", "ωB97M-V's energy of Ni(dmap)2 → NiH(dmap) + CH3N(CH3)CH2C(CH3)O is 44 kJ/mol below CCSD(T)'s 293 (both electronic), so the main value is unsure.", "The energy of Ni(dmap)2 → NiH(dmap) + CH3N(CH3)CH2C(CH3)O by ωB97M(2) lies 49 kJ/mol outside the other functionals' 243 to 262 (all electronic). Either side may be wrong."]}}, "Si3H8": {"fastest_at_400_°C": "Si3H8 → SiH3SiH + SiH4", "log10 of a ceiling on the calculated channels' forward rate per second at 200, 300 and 400 °C": {"ωB97M-V": [-6.4, -2.3, 0.6], "PBE0-D3(BJ)": [-8.8, -4.2, -1.2], "r²SCAN-D4": [-8.9, -4.2, -1.1], "ωB97M(2)": [-6.9, -2.7, 0.2], "CCSD(T)": [-7.0, -2.7, 0.2]}}}}, "simulated_growth": {"about": "Simulated every 25 °C. Growth is the metal's atoms a nm² in the last cycle, and counts from 0.15. It's unlimited, as in chemical vapour deposition, if it's over 30 or if a dose of the precursor by itself still deposits over a quarter as much after 200 to 1,900 s of it, on the shared steps, which lack any traps or routes that this cycle's add. That deposit may then still be changing, by tenfold or more. What one reactant deposits otherwise is named at about that share, and etching is a net loss of the metal. Such rates assume an endless supply of gas. Self-limited growth needn't be saturated, since the cycle may clear the residues that stop a reactant by itself. A window is where growth is self-limited, the metal's share of the deposit is within 9 at.% of the film's, the precursor doesn't go on depositing with its residues, and no foreign solid is named. One is named only if it's favoured at the end of every dose (in unlimited growth, of the precursor's), among the elements and the incomplete set of compounds, nearly all binary, that were calculated. The face also has to hold over one atom a nm² of each of its foreign elements, even if only in whole ligands, so a solid may be favoured within a window too. Of several, the one that gains most for each of its atoms is named, though another may be more stable. Wherever growth passed those tests as self-limited, up to five cycles were also run with the precursor's dose 100 times as long, and likewise with that of any co-reactant with Al or Zn. The precursor's part of a deposit is its metal, and that co-reactant's is all the rest. Unless that part was then under 4.5 atoms a nm², or under 7.5 times the usual growth, whole runs followed with the dose 10 and 100 times as long, and one that swings gives its mean. A rise from one length to the next is steep if each usual dose's length adds over 0.15 atoms a nm², and over a quarter of the usual growth. Growth doesn't count as self-limited where that part passes 45 atoms a nm² (80 for the precursor on a metal, with a co-reactant of Si or B, or with one of Al or Zn where the precursor alone deposits under 0.15) with or after a steep rise, even if it then levels off. Where the hundredfold dose gave under 45, but over 13.5 and over 22.5 times the usual growth, a dose 1,000 times as long was run too, which counts only if its own rise is steep. All those runs start from the clean face, which a longer dose can poison sooner, so a rise can be missed. The amounts are given up to 400 °C, and not for the further runs. All four functionals put every checked deposition from a halide, a carbonyl or RuO4 too far uphill, by about half of its enthalpy's mean size, so a lack of growth, or etching, may be false even where they agree.", "doubt": "Any metal from the precursor by itself grows at this compound face's rates, though it would soon cover the face, so such growth may be false. The precursor's carbon has no sink in the model's main runs, so any that stays shuts the face, and limits the growth by assumption. A lack of deposition by the precursor alone, or a window's upper end, is therefore no sign that it's stable. In the other limit, if its carbon can also become graphite with no barrier, which may be too easy, the precursor alone first goes on depositing at 425 °C in rev-vdW-DF2. Only bare C atoms and chains become graphite, so any other fragments can jam the face, and delay that by over 100 K. Near or below the simulated amounts of Si*, DFT's layers rebuild the face or react, so their saturation is unsure, and a real face may go on reacting.", "rev-vdW-DF2": {"outcomes": {"50 to 375 °C": "no growth of Ni2Si, with solid SiO2 favoured", "400 to 450 °C": "self-limited growth, off the film's composition, with solid C favoured", "475 to 500 °C": "unlimited growth, off the film's composition, with solid SiO2 favoured", "525 to 625 °C": "unlimited growth, off the film's composition, with solid C favoured", "650 °C": "unlimited growth, off the film's composition, with solid C favoured; the precursor by itself deposits more if its residues can form Ni3C (which is unstable to its elements at 300 °C, and so stands for an impure film)"}, "°C": [100, 150, 200, 250, 300, 350, 400], "Ni in a cycle": [0, 0.022, 0, 0, 0, 0.013, 1.2], "Si in a cycle": [0, 0.044, 0.0059, 0, 2.4], "Ni from the precursor alone, with no sink for its carbon": [0, 0, 0.026, 0, 0, 0], "Ni from the precursor alone, if its residues can form solids, and its carbon graphite, with no barrier": [0, 0, 0.027, 0, 0, 0, 0.051], "still_changing_in_the_last_cycle": "175 to 200 °C", "C left in broken ligands by its first dose": [16, 15, 13, 12, 15, 15, 14], "at_375_°C_where_the_cycles_give_no_growth": {"left_on_each_nm2": {"Si*": 15, "CHCHC*": 4.6, "O*": 1.9, "C2*": 0.064}, "most_limiting_step": "CHCHC* → CHC* + CH*, in the dose and purge of Si3H8. Its barrier on the bare face is 1.95 eV. Made ten times faster both ways, it raises the growth a few cycles later from 0.051 to 0.54, the most of 34 tried that pile up no residue. Over the last 20 of 200 more cycles the mean growth is 0.61 with that haste, and 0.053 without."}}, "r²SCAN+rVV10": {"outcomes": {"50 to 375 °C": "no growth of Ni2Si, with solid SiO2 favoured", "400 °C": "no growth of Ni2Si, with solid C favoured", "425 to 475 °C": "self-limited growth, off the film's composition, with solid C favoured", "500 °C": "unlimited growth, off the film's composition, with solid SiO2 favoured; the precursor by itself deposits more if its residues can form Ni3C (which is unstable to its elements at 300 °C, and so stands for an impure film)", "525 to 550 °C": "unlimited growth, off the film's composition, with solid C favoured", "575 to 650 °C": "unlimited growth, off the film's composition, with solid C favoured; the precursor by itself deposits more if its residues can form Ni3C (which is unstable to its elements at 300 °C, and so stands for an impure film)"}, "°C": [100, 150, 200, 250, 300, 350, 400], "Ni in a cycle": [0, 0.0055, 0, 0, 0, 0, 0.062], "Si in a cycle": [0, 0.011, 0, 0, 0, 0, 0.12], "Ni from the precursor alone, with no sink for its carbon": [0, 0, 0, 0, 0, 0, 0], "Ni from the precursor alone, if its residues can form solids, and its carbon graphite, with no barrier": [0, 0.015, 0.015, 0.012, 0.013, 0.014, 0.021], "still_changing_in_the_last_cycle": "150 °C", "earlier_cycles_that_did_grow_where_the_last_doesn't,_if_ten_or_more": {"400 °C": 25}, "C left in broken ligands by its first dose": [16, 14, 14, 13, 14, 14, 14], "at_400_°C_where_the_cycles_give_no_growth": {"left_on_each_nm2": {"Si*": 15, "CHCHC*": 5.3, "C2*": 0.23}, "most_limiting_step": "dmap* → CH3N(CH3)CH2C(CH3)O* + H*, in the dose and purge of Ni(dmap)2. Its barrier on the bare face is 1.14 eV. Made ten times faster both ways, it raises the growth a few cycles later from 0.062 to 0.35, the most of 35 tried that pile up no residue. Over the last 20 of 200 more cycles the mean growth is 0.35 with that haste, and 0.062 without."}}, "optB88-vdW": {"outcomes": {"50 to 375 °C": "no growth of Ni2Si, with solid SiO2 favoured", "400 to 450 °C": "self-limited growth, off the film's composition, with solid C favoured", "475 to 500 °C": "unlimited growth, off the film's composition, with solid SiO2 favoured", "525 to 650 °C": "unlimited growth, off the film's composition, with solid C favoured"}, "°C": [100, 150, 200, 250, 300, 350, 400], "Ni in a cycle": [0, 0.01, 0.013, 0, 0, 0.0077, 2.2], "Si in a cycle": [0, 0.02, 0.027, 0, 0, 0.015, 4.5], "Ni from the precursor alone, with no sink for its carbon": [0, 0, 0.027, 0, 0, 0, 0.058], "Ni from the precursor alone, if its residues can form solids, and its carbon graphite, with no barrier": [0, 0, 0.029, 0, 0, 0, 0.048], "still_changing_in_the_last_cycle": "50, 150 to 200 and 400 °C", "earlier_cycles_that_did_grow_where_the_last_doesn't,_if_ten_or_more": {"50 °C": 16}, "C left in broken ligands by its first dose": [15, 16, 14, 11, 14, 15, 15], "at_375_°C_where_the_cycles_give_no_growth": {"left_on_each_nm2": {"Si*": 15, "CHCHC*": 4.3, "O*": 2.5, "C2*": 0.14}, "most_limiting_step": "dmap* → CH3N(CH3)CH2C(CH3)O* + H*, in the dose and purge of Ni(dmap)2. Its barrier on the bare face is 1.17 eV. Made ten times faster both ways, it raises the growth a few cycles later from 0.038 to 0.35, the most of 30 tried that pile up no residue. Over the last 20 of 200 more cycles the mean growth is 0.27 with that haste, and 0.041 without."}}, "RPBE": {"outcomes": {"50 to 75 °C": "no growth of Ni2Si", "100 to 650 °C": "no growth of Ni2Si, with solid C favoured"}, "°C": [100, 150, 200, 250, 300, 350, 400], "Ni in a cycle": [0, 0, 0, 0.0064, 0.0095, 0, 0], "Si in a cycle": [0.0078, 0.0072, 0.0092, 0.013, 0.019, 0, 0], "Ni from the precursor alone, with no sink for its carbon": [0, 0, 0, 0, 0.0057, 0, 0], "Ni from the precursor alone, if its residues can form solids, and its carbon graphite, with no barrier": [0, 0, 0, 0, 0, 0.0092, 0], "still_changing_in_the_last_cycle": "300 to 375 °C", "C left in broken ligands by its first dose": [0.0094, 0.024, 0.034, 0.042, 0.054, 0.065, 0.071], "at_400_°C_where_the_cycles_give_no_growth": {"left_on_each_nm2": {"Si*": 15, "C2*": 1.0}, "most_limiting_step": "Ni(dmap)2* → Ni(dmap)* + dmap*, in the dose and purge of Ni(dmap)2. Its barrier on the bare face is 0.52 eV. Made ten times faster both ways, it raises the growth a few cycles later from 0.0013 to 0.0087, the most of 32 tried that pile up no residue. Over the last 20 of 200 more cycles the mean growth is 0.0041 with that haste, and 0.0008 without."}}, "rev-vdW-DF2, if every adsorbate crowds every other": {"50 to 400 °C": "no growth of Ni2Si", "425 °C": "no growth of Ni2Si; the precursor by itself deposits more if its residues can form Ni3C (which is unstable to its elements at 300 °C, and so stands for an impure film)", "450 °C": "no growth of Ni2Si", "475 °C": "no growth of Ni2Si; the precursor by itself deposits more if its residues can form Ni3C (which is unstable to its elements at 300 °C, and so stands for an impure film)", "500 to 525 °C": "no growth of Ni2Si", "550 to 600 °C": "no growth of Ni2Si; the precursor by itself deposits more if its residues can form Ni3C (which is unstable to its elements at 300 °C, and so stands for an impure film)", "625 to 650 °C": "no growth of Ni2Si"}}, "one_simulated_cycle": {"about": "Cycle 100 of rev-vdW-DF2's simulation at 400 °C, on each nm². Only the largest amounts are given.", "doses": [{"dose": "Ni(dmap)2", "gases_given_off_less_taken_up": {"H2(g)": 2.3, "CH3N(CH3)CH2C(CH3)O(g)": 2.0, "Ni(dmap)2(g)": -1.2, "C2H2(g)": 0.49, "HCN(g)": 0.44, "CO(g)": 0.2}, "left_after_its_purge": {"Si*": 14, "CHCHC*": 4.8, "C2*": 0.7, "O*": 0.24}, "change_in_solids": {"NiSi(s)": 0.9, "NiSi2(s)": 0.3}}, {"dose": "Si3H8", "gases_given_off_less_taken_up": {"H2(g)": 3.7, "Si3H8(g)": -0.81, "CO(g)": 0.24, "C2H2(g)": 0.14, "C2H4(g)": 0.025}, "left_after_its_purge": {"Si*": 15, "CHCHC*": 4.2, "C2*": 1.4}, "change_in_solids": {"NiSi2(s)": 0.93, "NiSi(s)": -0.9}}], "atoms_still_piling_up_in_each_cycle": {"H": 0.0062}}, "simulated_window_up_to_400_°C": {"rev-vdW-DF2": "none", "r²SCAN+rVV10": "none", "optB88-vdW": "none", "RPBE": "none", "agreement": "No functional has one.", "rev-vdW-DF2, if every adsorbate crowds every other": "none", "self-limited growth, without the window's other conditions": {"rev-vdW-DF2": "400 °C", "r²SCAN+rVV10": "none", "optB88-vdW": "400 °C", "RPBE": "none"}}}